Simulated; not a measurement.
{"formula": "BiFe(BO3)2", "space_group": "R-3", "property": "altermagnetism and spin splitting", "method": {"name": "r²SCAN+U (U = 2.5 eV on Fe)", "program": "dft", "known_error": "Its classing of a given order agreed with a second analysis for all 137 antiferromagnets in our tests, so it is as sure as the calculated order and structure."}, "notes": ["These values belong to the calculated collinear order, which may well not be the real one, and another order would have others.", "The values leave out spin–orbit coupling.", "The remaining notes are on the crystal's structure and ground state.", "In our tests on oxides, the gap in r²SCAN with a U missed measured ones by 0.5 eV on average, and was about as often too wide as too narrow.", "r²SCAN+U can choose the wrong magnetic order, or give one to a crystal that really has none."], "values": {"is_altermagnet": false, "largest_spin_moment_within_a_sphere_μB": 4.07}, "structure": {"cell": {"a": 4.875, "c": 15.823}, "sites": [["Bi", "3a", 0, 0, 0], ["Fe", "3b", 0, 0, 0.5], ["B", "6c", 0, 0, 0.2399], ["O", "18f", 0.0331, 0.4069, 0.9089]], "relaxed_in": "r²SCAN+U (U = 2.5 eV on Fe)", "starting_structure": "a calculated one, made by putting other elements into a structure from the Materials Project or the Crystallography Open Database and relaxing it with the learned potential PET-OMat"}, "ground_state": {"method": "r²SCAN+U", "program": "dft", "energy_above_hull_meV_per_atom": 11, "magnetic_order": "antiferromagnetic"}, "notes_on_the_results": {"notes": ["In the calculated order, spins are opposed in 2/3 of the Fe–Fe pairs at 4.87 Å and in 1/3 at 5.98 Å. The real crystal's pattern can be another.", "It isn't an altermagnet, since a translation takes one spin's atoms to the other's, which makes the two spins' bands the same at every k-point. None of the orders that were searched is one."]}}